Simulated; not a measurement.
{"formula": "Ni2SiO4", "space_group": "Fd-3m", "property": "relaxed structure and ground state", "method": {"name": "PBE+D3", "program": "dft", "in_general": "The crystal is relaxed with density functional theory in a plane-wave PAW code, using PBE+D3, with spin. That is PBE, a GGA functional, with the D3(BJ) correction for dispersion forces. DFT starts from a learned potential's guess (PET-MAD or PET-OMat) where that lies near the starting structure, and from the starting structure too where the guess goes far. A few collinear magnetic orders are tried wherever a moment survives, and the relaxation keeps the starting symmetry unless such an order lowers it. All this is at 0 K, for perfectly ordered crystals, without zero-point energy, spin–orbit coupling or a Hubbard U."}, "caution": "Some of these results are doubtful; see the notes after them.", "structure": {"origin_choice": 2, "cell": {"a": 8.077}, "sites": [["Ni", "16c", 0, 0, 0], ["Si", "8b", 0.375, 0.375, 0.375], ["O", "32e", 0.256, 0.256, 0.256]], "relaxed_in": "PBE+D3", "starting_structure": "a measured one from the Crystallography Open Database", "before_relaxation": {"space_group": "Fd-3m", "origin_choice": 2, "cell": {"a": 8.045}, "sites": [["Ni", "16c", 0, 0, 0], ["Si", "8b", 0.375, 0.375, 0.375], ["O", "32e", 0.2561, 0.2561, 0.2561]]}}, "values": {"volume_Å3_per_atom": 9.41, "density_g_per_cm3": 5.28, "formation_energy_eV_per_atom": -1.546, "band_gap_eV": 1.27, "least_direct_gap_eV": 1.32, "magnetic_order": "antiferromagnetic", "net_spin_moment_μB_per_formula_unit": 0.0, "largest_atomic_spin_moment_μB": 1.55}, "measured": ["Measured at 293 K: a = 8.045 Å (Yamanaka, Physics and Chemistry of Minerals, 1986; COD 9005817). That crystal was made under high pressure. The relaxed volume is 1.2% larger. In the measured cell, the relaxed fractional coordinates put every atom within 0.01 Å of its measured place."], "notes_on_the_results": {"notes": ["Relaxed Ni₂SiO₄: space group Fd-3m, 14 atoms in the primitive cell, 9.41 Å³ per atom, 5.28 g/cm³", "Neighbours: Ni has 6 O at 2.07 Å [NiO₆ octahedron]. Si has 4 O at 1.67 Å [SiO₄ tetrahedron]. O has 1 Si at 1.67 Å and 3 Ni at 2.07 Å. The shortest Ni–Ni distance is 2.86 Å, Ni–Si 3.35 Å and Si–Si 3.50 Å.", "Formation energy: −1.546 eV per atom, from ferromagnetic fcc Ni (space group Fm-3m), Si (space group Fd-3m) and O₂ molecules.", "D3's coefficients for Ni aren't steady in this crystal. As its lengths go from 85% to 102%, their change moves D3's energy by 14.3 meV per atom, by the program s-dftd3. In our tests of HSE06+D3, crystals in which it moved by over 8 meV per atom typically came out 2% larger in volume than in r²SCAN+rVV10, and others 3% smaller. So this cell and its energy may be false.", "Magnetism: antiferromagnetic, with no net moment. Spins are opposed in 1/3 of the Ni–Ni pairs at 2.86 Å. The spins form (100) layers 2.0 Å apart, two up and two down. The moments within atomic spheres, whose radii are about 0.4 of each atom's shortest bond and so grow with it, are Ni ±1.55; O ±0.14 and ±0.05 μB.", "This is the lowest state found from seven collinear starts. On the structure relaxed from parallel spins, rougher runs with fewer k-points give the states these energies in meV per Ni, by the share of Ni–Ni pairs that are opposed: this order (1/3 at 2.86 Å and 2/3 at 4.95 Å), −12.4; 1/4 at 2.86 Å and half at 4.95 Å, −8.9; 2/3 at 2.86 Å and 1/3 at 4.95 Å, −5.5; parallel, 0. With each relaxed and with the full k-points, this state lies 12.5 meV per Ni below parallel spins. The list leaves out further states, from +12.1 up.", "Band gap (PBE+D3): 1.27 eV, indirect. The least direct gap is 1.32 eV. That is in the zone of the magnetic cell, which is twice as large as the crystal's primitive cell and folds its bands."], "on_the_method": {"caveats": ["D3's coefficients for Ni aren't steady in this crystal. As its lengths go from 85% to 102%, their change moves D3's energy by 14.3 meV per atom, by the program s-dftd3. In our tests of HSE06+D3, crystals in which it moved by over 8 meV per atom typically came out 2% larger in volume than in r²SCAN+rVV10, and others 3% smaller. So this cell and its energy may be false.", "D3's coefficients change steeply with this crystal's size, which may have given it a false cell, energy, modulus or magnetic order."]}}, "run_times": {"this_calculation": ["PBE+D3 single point, 10 runs: from 3 s (14 atoms, 4×4×4 k-mesh, light settings) to 8 s (28 atoms, 32 k-points, spin-polarised, light settings) on 4 vCPUs (AMD EPYC), summing to 52 s.", "PBE+D3 single point (28 atoms, 216 k-points, spin-polarised): 18 s on 16 vCPUs (Intel Xeon).", "PBE+D3 relaxation (14 atoms, 4×4×4 k-mesh, spin-polarised, 5 steps): 5 s on 4 vCPUs (AMD EPYC).", "PBE+D3 relaxation (28 atoms, 216 k-points, spin-polarised, 4 steps): 14 s on 16 vCPUs (AMD EPYC).", "PBE+D3 single point with band energies, 2 runs (28 atoms, 216 k-points, spin-polarised): 27 s (bands at 28 k-points) and 33 s (bands at 65 k-points) on 16 vCPUs (AMD EPYC).", "s-dftd3, D3 dispersion energies at several volumes (14 atoms): 1 s on 4 vCPUs (AMD EPYC).", "Together these used 28 vCPU-minutes."]}}